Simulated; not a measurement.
{"formula": "Hg3CdS4", "space_group": "I-42m", "property": "Seebeck coefficient against doping and temperature", "of": {"carriers": "electrons"}, "method": {"name": "Boltzmann equation at a constant relaxation time, on r²SCAN's bands with spin–orbit coupling and without rVV10", "program": "The DFT code and BoltzTraP2 26.3.1", "known_error": "In our tests on 18 doped crystals with gaps under 1 eV in r²SCAN, it missed 76 measured coefficients by 24 μV/K in the median, and nine in ten by under 100."}, "notes": ["BoltzTraP2 interpolated the bands from 157 k-points that symmetry leaves distinct, and misses further points near the edges by about 2 meV.", "The undoped values hang on the gap, and the coefficient above all on the assumption that electrons and holes have the same relaxation time. At 300 K they hold only for a perfect crystal, since a real one's defects can outnumber so few carriers.", "Each mass is that of one parabolic band with as many electrons and the same conductivity or Seebeck coefficient. Those are of the electrons alone, and count the undoped crystal's own among them.", "The values without an axis are for grains of all orientations side by side.", "While one sign of carrier conducts, the coefficient depends on how the relaxation time changes with energy, and not on its length. The second set of values has scattering in proportion to the density of states, which in doped crystals missed measurements by more, nearly always falling short, and sometimes had the wrong sign.", "Doping only moves the Fermi level in the static crystal's bands, which is crude at 10²¹ per cm³. Phonon drag and polarons are left out, and whether the crystal can be so doped or so heated isn't calculated.", "The remaining notes are on the crystal's structure and ground state.", "The ground state's two gaps alone don't show whether spin–orbit coupling has inverted the bands."], "caution": "Some of these results are doubtful; see the notes after them.", "values": {"net_doping_per_cm3": [1e+18, 1e+19, 1e+20, 1e+21], "seebeck_coefficient_microvolt_per_K": {"300 K": [-120, -46, null, null], "600 K": [-142, -90, null, null], "900 K": [-98, -115, null, null]}, "seebeck_coefficient_with_scattering_by_density_of_states_microvolt_per_K": {"300 K": [-53, -4, null, null], "600 K": [-88, -17, null, null], "900 K": [-70, -36, null, null]}, "seebeck_coefficient_by_axis_microvolt_per_K": {"a": {"300 K": [-120, -46, null, null], "600 K": [-142, -90, null, null], "900 K": [-98, -115, null, null]}, "c": {"300 K": [-120, -46, null, null], "600 K": [-142, -90, null, null], "900 K": [-99, -115, null, null]}}, "conductivity_over_relaxation_time_1e18_per_ohm_m_s": {"300 K": [0.47, 2.7, null, null], "600 K": [0.66, 2.6, null, null], "900 K": [1.5, 2.6, null, null]}, "conductivity_over_relaxation_time_by_axis_1e18_per_ohm_m_s": {"a": {"300 K": [0.47, 2.7, null, null], "600 K": [0.66, 2.6, null, null], "900 K": [1.5, 2.6, null, null]}, "c": {"300 K": [0.47, 2.7, null, null], "600 K": [0.65, 2.6, null, null], "900 K": [1.5, 2.6, null, null]}}, "undoped_seebeck_coefficient_microvolt_per_K": {"300 K": -262, "600 K": -130, "900 K": -90}, "undoped_seebeck_coefficient_with_scattering_by_density_of_states_microvolt_per_K": {"300 K": -250, "600 K": -110, "900 K": -75}, "undoped_seebeck_coefficient_by_axis_microvolt_per_K": {"a": {"300 K": -262, "600 K": -129, "900 K": -90}, "c": {"300 K": -262, "600 K": -130, "900 K": -91}}, "undoped_conductivity_over_relaxation_time_1e18_per_ohm_m_s": {"300 K": 0.035, "600 K": 0.5, "900 K": 1.5}, "undoped_conductivity_over_relaxation_time_by_axis_1e18_per_ohm_m_s": {"a": {"300 K": 0.035, "600 K": 0.5, "900 K": 1.5}, "c": {"300 K": 0.034, "600 K": 0.5, "900 K": 1.4}}, "undoped_carriers_of_each_sign_per_cm3": {"300 K": 5.6e+16, "600 K": 1.2e+18, "900 K": 4.8e+18}, "fermi_level_above_the_conduction_band_bottom_eV": {"300 K": [0.07, 0.25, null, null], "600 K": [0.07, 0.23, null, null], "900 K": [0.12, 0.22, null, null]}, "conductivity_mass_in_electron_masses": {"300 K": [0.06, 0.1, null, null], "600 K": [0.078, 0.11, null, null], "900 K": [0.11, 0.12, null, null]}, "seebeck_mass_in_electron_masses": {"300 K": [0.045, 0.071, null, null], "600 K": [0.056, 0.075, null, null], "900 K": [0.072, 0.082, null, null]}, "highest_power_factor_over_relaxation_time_1e10_W_per_m_K2_s": {"300 K": 0.68, "600 K": 2.1, "900 K": 4.4}, "doping_at_that_power_factor_per_cm3": {"300 K": 1e+18, "600 K": 1e+19, "900 K": 5e+19}, "seebeck_coefficient_at_that_power_factor_microvolt_per_K": {"300 K": -122, "600 K": -85, "900 K": -74}, "with_a_coefficient_of_at_least_100_microvolt_per_K": {"highest_power_factor_over_relaxation_time_1e10_W_per_m_K2_s": {"600 K": 2.1, "900 K": 4.2}, "doping_at_that_power_factor_per_cm3": {"600 K": 7e+18, "900 K": 2e+19}, "seebeck_coefficient_at_that_power_factor_microvolt_per_K": {"600 K": -101, "900 K": -101}}, "gap_of_these_bands_eV": 0.18}, "structure": {"cell": {"a": 5.883, "c": 11.767}, "sites": [["Hg", "2a", 0, 0, 0], ["Hg", "4d", 0, 0.5, 0.25], ["Cd", "2b", 0, 0, 0.5], ["S", "8i", 0.2484, 0.2484, 0.3758]], "relaxed_in": "r²SCAN+rVV10", "starting_structure": "a calculated one from the Alexandria database"}, "ground_state": {"method": "r²SCAN+rVV10", "program": "dft", "energy_above_hull_meV_per_atom": 35, "magnetic_order": "none"}, "notes_on_the_results": {"notes": ["The undoped crystal's own electrons and holes change the coefficient by 10 μV/K or more up to 10¹⁸ per cm³ at 600 K and up to 10¹⁹ at 900 K, and the second set's often at heavier doping and lower temperature too. Those values hang on the gap, and on giving electrons and holes the same relaxation time. r²SCAN usually makes a gap too narrow. HSE06 gives these bands a gap of 0.82 eV.", "The bands have a gap of 0.18 eV, against a gap of 0.24 eV without spin–orbit coupling.", "Within 0.3 eV of their bottom, the conduction bands have minima at Γ (one valley).", "A null Seebeck coefficient at one doping is where the Fermi level would lie over 0.5 eV beyond the gap, which wasn't calculated.", "The highest power factor is sought among the dopings of 10¹⁷ to 10²¹ per cm³ that give the coefficient the carriers' own sign, and leave the Fermi level within 0.5 eV of the gap. At 600 and 900 K its coefficient is under 100 μV/K in size, so the carriers' own conduction of heat would leave a poor thermoelectric.", "The remaining notes are on the crystal's structure and ground state.", "In r²SCAN+rVV10, a gap as narrow as this crystal's is often half the real one, or less."]}, "run_times": {"this_property": ["r²SCAN single point, 2 runs (8 atoms): 7 s (200 k-points) and 10 s (75 k-points) on 4 vCPUs.", "r²SCAN single point with band energies, 2 runs (8 atoms, 147 k-points): 7 s (bands at 3 k-points) and 22 s (bands at 70 k-points) on 4 vCPUs (Intel Xeon).", "r²SCAN+SOC single point with band energies, 4 runs (8 atoms, 5×5×5 k-mesh): from 14 s (bands at 27 k-points) to 27 s (bands at 78 k-points) on 16 vCPUs (AMD EPYC), summing to 77 s.", "BoltzTraP2, band interpolation and Boltzmann transport (8 atoms, 12 bands, 157 irreducible k-points): 8 s on 4 vCPUs (AMD EPYC).", "BoltzTraP2, band interpolation and search for valleys (8 atoms, 12 bands, 157 irreducible k-points): 8 s on 4 vCPUs (AMD EPYC).", "Together these used 25 vCPU-minutes."]}}